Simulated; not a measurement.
{"formula": "Rh2CrAl", "space_group": "P4/mmm", "property": "altermagnetism and spin splitting", "method": {"name": "r²SCAN", "program": "dft", "known_error": "Its classing of a given order agreed with a second analysis for all 137 antiferromagnets in our tests, so it is as sure as the calculated order and structure."}, "notes": ["The remaining notes are on the crystal's structure and ground state.", "r²SCAN puts the magnetic metals Cr, Fe and Co too low in energy beside many of their compounds, so one that has been made can seem unstable, most of all where that element is among its competing phases.", "r²SCAN can give a metal moments that are too large, or that the real one lacks, and can choose the wrong order."], "values": {"is_altermagnet": false, "largest_spin_moment_within_a_sphere_μB": 3.06}, "structure": {"cell": {"a": 4.245, "c": 3.009}, "sites": [["Rh", "2e", 0, 0.5, 0.5], ["Cr", "1a", 0, 0, 0], ["Al", "1c", 0.5, 0.5, 0]], "relaxed_in": "r²SCAN", "starting_structure": "a calculated one from the Alexandria database"}, "ground_state": {"method": "r²SCAN", "program": "dft", "energy_above_hull_meV_per_atom": 6, "magnetic_order": "antiferromagnetic"}, "notes_on_the_results": {"notes": ["In the calculated order, spins are opposed in all of the Cr–Cr pairs at 3.01 Å and in all at 4.24 Å. The real crystal's pattern can be another.", "It isn't an altermagnet, since a translation takes one spin's atoms to the other's, which makes the two spins' bands the same at every k-point. None of the orders that were searched is one."]}}